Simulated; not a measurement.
{"formula": "C22H36CdN6O10S4", "space_group": "P-1", "property": "band gap", "method": {"name": "HSE06, without phonons or spin–orbit coupling, but for the values that name the coupling", "program": "dft", "known_error": ""}, "notes": ["Coordinates of k are in the reciprocal axes of the conventional cell."], "structure": {"cell": {"a": 8.347, "b": 9.334, "c": 10.503, "alpha": 97.54, "beta": 111.92, "gamma": 101.89}, "sites": [["N", "2i", 0.1324, 0.7726, 0.8329], ["N", "2i", 0.2498, 0.7268, 0.3545], ["N", "2i", 0.2712, 0.3142, 0.8636], ["H", "2i", 0.0179, 0.4478, 0.8634], ["H", "2i", 0.0594, 0.6673, 0.038], ["H", "2i", 0.0829, 0.3648, 0.6872], ["H", "2i", 0.0966, 0.0994, 0.6237], ["H", "2i", 0.132, 0.4823, 0.4544], ["H", "2i", 0.1571, 0.2094, 0.5137], ["H", "2i", 0.1801, 0.5019, 0.2386], ["H", "2i", 0.2182, 0.7235, 0.6031], ["H", "2i", 0.3102, 0.433, 0.7185], ["H", "2i", 0.305, 0.4008, 0.4483], ["H", "2i", 0.3296, 0.0453, 0.8091], ["H", "2i", 0.3368, 0.9282, 0.5069], ["H", "2i", 0.411, 0.5904, 0.3391], ["H", "2i", 0.4509, 0.8093, 0.7102], ["H", "2i", 0.4441, 0.8819, 0.17], ["H", "2i", 0.4901, 0.265, 0.0136], ["H", "2i", 0.4579, 0.6218, 0.097], ["H", "2i", 0.5086, 0.8456, 0.5013], ["Cd", "1a", 0, 0, 0], ["C", "2i", 0.0073, 0.6659, 0.1192], ["C", "2i", 0.146, 0.7783, 0.2515], ["C", "2i", 0.1736, 0.3018, 0.9379], ["C", "2i", 0.1967, 0.1947, 0.6214], ["C", "2i", 0.2102, 0.3372, 0.7194], ["C", "2i", 0.2689, 0.5062, 0.4587], ["C", "2i", 0.2769, 0.5761, 0.3381], ["C", "2i", 0.3541, 0.7414, 0.6065], ["C", "2i", 0.3715, 0.8226, 0.4941], ["C", "2i", 0.426, 0.1413, 0.8033], ["C", "2i", 0.4458, 0.2812, 0.9067], ["O", "2i", 0.0469, 0.8029, 0.7201], ["O", "2i", 0.1592, 0.6461, 0.8373], ["O", "2i", 0.1962, 0.8719, 0.9484], ["O", "2i", 0.3662, 0.1633, 0.6632], ["O", "2i", 0.3944, 0.601, 0.5905], ["S", "2i", 0.1589, 0.9628, 0.2635], ["S", "2i", 0.2492, 0.2618, 0.0997]], "relaxed_in": "r²SCAN+rVV10", "starting_structure": "a measured one from the Crystallography Open Database"}, "values": {"band_gap_eV": 3.7, "gap_type": "indirect", "valence_top_at": "zone-boundary point k = (0, 0.5, 0)", "conduction_bottom_at": "zone-boundary point k = (0.5, 0, −0.5)", "least_direct_gap_eV": 3.75, "least_direct_gap_at": "zone-boundary point k = (0.5, 0, −0.5)", "band_gap_with_spin_orbit_eV": 3.7}, "ground_state": {"method": "r²SCAN+rVV10", "program": "dft", "energy_above_hull_meV_per_atom": 323, "band_gap_eV": 2.88, "magnetic_order": "none"}, "notes_on_the_results": {"notes": ["Spin–orbit coupling doesn't change the gap in r²SCAN on this structure, and so is taken not to change HSE06's."]}, "run_times": {"this_property": ["HSE06 single point with band energies (79 atoms, 12 k-points, bands at 6 k-points): 73 s on 32 vCPUs (Intel Xeon).", "r²SCAN single point, 2 runs (79 atoms): 17 s (18 k-points) and 49 s (64 k-points) on 16 vCPUs (Intel Xeon).", "r²SCAN single point with band energies, 3 runs (79 atoms, 18 k-points): from 16 s (bands at 30 k-points) to 76 s (bands at 68 k-points) on 16 vCPUs, summing to 2.4 min.", "r²SCAN+SOC single point with band energies (79 atoms, 18 k-points, with a search for the band edges over many further k-points): 34 s on 16 vCPUs (AMD EPYC).", "Together these used 1.7 vCPU-hours.", "Of these, the runs added for a study of the band edges with spin–orbit coupling (methods run: r²SCAN, r²SCAN+SOC) used 65 vCPU-minutes.", "A calculation may also rest on runs that weren't added for it."]}}